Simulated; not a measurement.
{"formula": "Ba2(H2PO3)2(C2O4)", "space_group": "C2/c", "property": "infrared spectrum", "method": {"name": "r²SCAN+rVV10, from the harmonic vibrations at Γ and the Born charges, with the response to a field in r²SCAN", "program": "dft", "known_error": "In our tests of r²SCAN on 200 measured infrared and Raman lines of 41 crystals, half of the frequencies were within 1.6% and nine in ten within 7%, soft ones worst, but no intensity was compared with a measurement."}, "notes": ["By symmetry, the optical modes are 30Ag + 30Bg, seen in Raman spectra alone; and 29Au + 28Bu, seen in infrared spectra alone.", "Only a few kinds of bond are examined in naming a mode's motion, so it may also stretch others.", "The lines are at their harmonic, transverse frequencies. Stability away from Γ wasn't calculated. Intensities are areas, averaged over directions and for a mole of the formula as it's written. A relative one has the largest as 100, and is null where symmetry forbids the line. Brackets give the direction of the field that is absorbed. Only the main shares of the kinetic energy are given.", "Harmonic stretches of bonds to H lie several per cent above the real ones.", "The remaining notes are on the crystal's structure and ground state.", "The gap in r²SCAN+rVV10 is typically 20 to 30% too narrow, by our tests."], "structure": {"cell": {"a": 12.338, "b": 7.861, "c": 11.084, "beta": 114.8}, "sites": [["Ba", "8f", 0.21, 0.2086, 0.1832], ["H", "8f", 0.0103, 0.4808, 0.8785], ["H", "8f", 0.0658, 0.1764, 0.5099], ["C", "8f", 0.0109, 0.1406, 0.8241], ["P", "8f", 0.111, 0.4158, 0.4387], ["O", "8f", 0.0509, 0.2319, 0.4224], ["O", "8f", 0.0787, 0.107, 0.6519], ["O", "8f", 0.1123, 0.1818, 0.9072], ["O", "8f", 0.1747, 0.4619, 0.5835], ["O", "8f", 0.1811, 0.4237, 0.3556]], "relaxed_in": "r²SCAN+rVV10", "starting_structure": "a measured one from the Crystallography Open Database"}, "values": {"infrared_active_lines": 57, "strongest_line_cm-1": 2891, "its_intensity_km_per_mol": 4348, "total_intensity_km_per_mol": 15382, "highest_polar_longitudinal_frequency_cm-1": 2960, "lines": [{"frequency_cm-1": 62, "symmetry": "Bg", "relative_intensity": null, "raman_active": true, "kinetic_energy": "Ba 71%, O 21%"}, {"frequency_cm-1": 64, "symmetry": "Ag", "relative_intensity": null, "raman_active": true, "kinetic_energy": "Ba 66%, O 32%"}, {"frequency_cm-1": 68, "symmetry": "Au (∥ b)", "relative_intensity": 0, "raman_active": false, "kinetic_energy": "Ba 81%, O 16%"}, {"frequency_cm-1": 71, "symmetry": "Ag", "relative_intensity": null, "raman_active": true, "kinetic_energy": "Ba 73%, O 22%"}, {"frequency_cm-1": 80, "symmetry": "Bu (⊥ b)", "relative_intensity": 0, "raman_active": false, "kinetic_energy": "O 55%, Ba 24%, P 15%"}, {"frequency_cm-1": 85, "symmetry": "Ag", "relative_intensity": null, "raman_active": true, "kinetic_energy": "O 69%, Ba 24%", "motion": "turns H₂PO₃ groups"}, {"frequency_cm-1": 94, "symmetry": "Ag", "relative_intensity": null, "raman_active": true, "kinetic_energy": "Ba 62%, O 23%"}, {"frequency_cm-1": 95, "symmetry": "Bg", "relative_intensity": null, "raman_active": true, "kinetic_energy": "O 44%, Ba 37%"}, {"frequency_cm-1": 97, "symmetry": "Au (∥ b)", "relative_intensity": 0, "raman_active": false, "kinetic_energy": "Ba 83%"}, {"frequency_cm-1": 106, "symmetry": "Au (∥ b)", "relative_intensity": 0, "raman_active": false, "kinetic_energy": "O 55%, P 33%", "motion": "shifts H₂PO₃ groups"}, {"frequency_cm-1": 106, "symmetry": "Bu (⊥ b)", "relative_intensity": 1, "raman_active": false, "kinetic_energy": "O 41%, Ba 35%, P 21%"}, {"frequency_cm-1": 107, "symmetry": "Bg", "relative_intensity": null, "raman_active": true, "kinetic_energy": "Ba 52%, O 41%"}, {"frequency_cm-1": 116, "symmetry": "Au (∥ b)", "relative_intensity": 2, "raman_active": false, "kinetic_energy": "O 49%, Ba 36%"}, {"frequency_cm-1": 117, "symmetry": "Bg", "relative_intensity": null, "raman_active": true, "kinetic_energy": "O 66%, P 23%", "motion": "shifts H₂PO₃ groups"}, {"frequency_cm-1": 117, "symmetry": "Ag", "relative_intensity": null, "raman_active": true, "kinetic_energy": "O 53%, Ba 30%"}, {"frequency_cm-1": 122, "symmetry": "Bg", "relative_intensity": null, "raman_active": true, "kinetic_energy": "O 48%, Ba 44%"}, {"frequency_cm-1": 133, "symmetry": "Bg", "relative_intensity": null, "raman_active": true, "kinetic_energy": "O 64%, Ba 23%"}, {"frequency_cm-1": 134, "symmetry": "Bu (⊥ b)", "relative_intensity": 3, "raman_active": false, "kinetic_energy": "O 58%, Ba 29%"}, {"frequency_cm-1": 141, "symmetry": "Bg", "relative_intensity": null, "raman_active": true, "kinetic_energy": "O 68%"}, {"frequency_cm-1": 141, "symmetry": "Bu (⊥ b)", "relative_intensity": 0, "raman_active": false, "kinetic_energy": "O 83%"}, {"frequency_cm-1": 143, "symmetry": "Ag", "relative_intensity": null, "raman_active": true, "kinetic_energy": "O 59%, P 19%"}, {"frequency_cm-1": 147, "symmetry": "Bu (⊥ b)", "relative_intensity": 3, "raman_active": false, "kinetic_energy": "Ba 63%, O 29%"}, {"frequency_cm-1": 150, "symmetry": "Ag", "relative_intensity": null, "raman_active": true, "kinetic_energy": "O 65%, P 18%"}, {"frequency_cm-1": 151, "symmetry": "Au (∥ b)", "relative_intensity": 0, "raman_active": false, "kinetic_energy": "O 83%"}, {"frequency_cm-1": 151, "symmetry": "Bu (⊥ b)", "relative_intensity": 2, "raman_active": false, "kinetic_energy": "O 68%, Ba 20%"}, {"frequency_cm-1": 155, "symmetry": "Bg", "relative_intensity": null, "raman_active": true, "kinetic_energy": "O 52%, P 23%, Ba 18%"}, {"frequency_cm-1": 155, "symmetry": "Au (∥ b)", "relative_intensity": 0, "raman_active": false, "kinetic_energy": "O 91%", "motion": "turns H₂PO₃ groups"}, {"frequency_cm-1": 156, "symmetry": "Ag", "relative_intensity": null, "raman_active": true, "kinetic_energy": "O 67%, P 18%"}, {"frequency_cm-1": 163, "symmetry": "Ag", "relative_intensity": null, "raman_active": true, "kinetic_energy": "O 79%"}, {"frequency_cm-1": 164, "symmetry": "Bg", "relative_intensity": null, "raman_active": true, "kinetic_energy": "O 74%"}, {"frequency_cm-1": 164, "symmetry": "Au (∥ b)", "relative_intensity": 1, "raman_active": false, "kinetic_energy": "O 79%"}, {"frequency_cm-1": 165, "symmetry": "Bu (⊥ b)", "relative_intensity": 1, "raman_active": false, "kinetic_energy": "O 86%"}, {"frequency_cm-1": 170, "symmetry": "Bg", "relative_intensity": null, "raman_active": true, "kinetic_energy": "O 75%"}, {"frequency_cm-1": 175, "symmetry": "Bu (⊥ b)", "relative_intensity": 0, "raman_active": false, "kinetic_energy": "O 75%"}, {"frequency_cm-1": 177, "symmetry": "Au (∥ b)", "relative_intensity": 0, "raman_active": false, "kinetic_energy": "O 73%"}, {"frequency_cm-1": 179, "symmetry": "Bu (⊥ b)", "relative_intensity": 0, "raman_active": false, "kinetic_energy": "O 73%"}, {"frequency_cm-1": 181, "symmetry": "Ag", "relative_intensity": null, "raman_active": true, "kinetic_energy": "O 89%", "motion": "bends C₂O₄ groups"}, {"frequency_cm-1": 181, "symmetry": "Au (∥ b)", "relative_intensity": 2, "raman_active": false, "kinetic_energy": "O 69%, P 16%"}, {"frequency_cm-1": 194, "symmetry": "Ag", "relative_intensity": null, "raman_active": true, "kinetic_energy": "O 68%, P 21%"}, {"frequency_cm-1": 194, "symmetry": "Au (∥ b)", "relative_intensity": 0, "raman_active": false, "kinetic_energy": "O 71%, P 17%"}, {"frequency_cm-1": 201, "symmetry": "Bg", "relative_intensity": null, "raman_active": true, "kinetic_energy": "O 68%, P 23%"}, {"frequency_cm-1": 215, "symmetry": "Bg", "relative_intensity": null, "raman_active": true, "kinetic_energy": "O 85%", "motion": "turns C₂O₄ groups"}, {"frequency_cm-1": 223, "symmetry": "Ag", "relative_intensity": null, "raman_active": true, "kinetic_energy": "O 89%", "motion": "turns H₂PO₃ groups"}, {"frequency_cm-1": 226, "symmetry": "Au (∥ b)", "relative_intensity": 1, "raman_active": false, "kinetic_energy": "O 91%", "motion": "turns H₂PO₃ groups"}, {"frequency_cm-1": 226, "symmetry": "Bg", "relative_intensity": null, "raman_active": true, "kinetic_energy": "O 86%", "motion": "turns H₂PO₃ groups"}, {"frequency_cm-1": 230, "symmetry": "Bu (⊥ b)", "relative_intensity": 1, "raman_active": false, "kinetic_energy": "O 76%"}, {"frequency_cm-1": 236, "symmetry": "Bu (⊥ b)", "relative_intensity": 3, "raman_active": false, "kinetic_energy": "O 87%", "motion": "turns H₂PO₃ groups"}, {"frequency_cm-1": 359, "symmetry": "Bg", "relative_intensity": null, "raman_active": true, "kinetic_energy": "O 92%", "motion": "bends C₂O₄ groups"}, {"frequency_cm-1": 366, "symmetry": "Bu (⊥ b)", "relative_intensity": 0, "raman_active": false, "kinetic_energy": "O 94%", "motion": "bends C₂O₄ groups"}, {"frequency_cm-1": 419, "symmetry": "Ag", "relative_intensity": null, "raman_active": true, "kinetic_energy": "O 64%, C 35%", "motion": "bends C₂O₄ groups"}, {"frequency_cm-1": 422, "symmetry": "Au (∥ b)", "relative_intensity": 4, "raman_active": false, "kinetic_energy": "O 64%, C 34%", "motion": "bends C₂O₄ groups"}, {"frequency_cm-1": 432, "symmetry": "Ag", "relative_intensity": null, "raman_active": true, "kinetic_energy": "O 82%", "motion": "bends H₂PO₃ groups"}, {"frequency_cm-1": 434, "symmetry": "Au (∥ b)", "relative_intensity": 0, "raman_active": false, "kinetic_energy": "O 82%", "motion": "bends H₂PO₃ groups"}, {"frequency_cm-1": 438, "symmetry": "Bg", "relative_intensity": null, "raman_active": true, "kinetic_energy": "O 82%", "motion": "bends H₂PO₃ groups"}, {"frequency_cm-1": 440, "symmetry": "Bu (⊥ b)", "relative_intensity": 0, "raman_active": false, "kinetic_energy": "O 83%", "motion": "bends H₂PO₃ groups"}, {"frequency_cm-1": 440, "symmetry": "Ag", "relative_intensity": null, "raman_active": true, "kinetic_energy": "O 83%", "motion": "bends H₂PO₃ groups"}, {"frequency_cm-1": 450, "symmetry": "Bg", "relative_intensity": null, "raman_active": true, "kinetic_energy": "O 83%", "motion": "bends H₂PO₃ groups"}, {"frequency_cm-1": 450, "symmetry": "Au (∥ b)", "relative_intensity": 1, "raman_active": false, "kinetic_energy": "O 84%", "motion": "bends H₂PO₃ groups"}, {"frequency_cm-1": 454, "symmetry": "Bu (⊥ b)", "relative_intensity": 1, "raman_active": false, "kinetic_energy": "O 85%", "motion": "bends H₂PO₃ groups"}, {"frequency_cm-1": 486, "symmetry": "Ag", "relative_intensity": null, "raman_active": true, "kinetic_energy": "O 89%", "motion": "bends C₂O₄ groups"}, {"frequency_cm-1": 492, "symmetry": "Au (∥ b)", "relative_intensity": 1, "raman_active": false, "kinetic_energy": "O 89%", "motion": "bends C₂O₄ groups"}, {"frequency_cm-1": 522, "symmetry": "Bu (⊥ b)", "relative_intensity": 5, "raman_active": false, "kinetic_energy": "O 54%, P 43%", "motion": "bends H₂PO₃ groups"}, {"frequency_cm-1": 527, "symmetry": "Au (∥ b)", "relative_intensity": 4, "raman_active": false, "kinetic_energy": "O 55%, P 42%", "motion": "bends H₂PO₃ groups"}, {"frequency_cm-1": 552, "symmetry": "Bg", "relative_intensity": null, "raman_active": true, "kinetic_energy": "O 57%, P 40%", "motion": "bends H₂PO₃ groups"}, {"frequency_cm-1": 554, "symmetry": "Ag", "relative_intensity": null, "raman_active": true, "kinetic_energy": "O 58%, P 39%", "motion": "bends H₂PO₃ groups"}, {"frequency_cm-1": 672, "symmetry": "Ag", "relative_intensity": null, "raman_active": true, "kinetic_energy": "O 50%, C 49%", "motion": "bends C₂O₄ groups"}, {"frequency_cm-1": 672, "symmetry": "Au (∥ b)", "relative_intensity": 1, "raman_active": false, "kinetic_energy": "C 50%, O 50%", "motion": "bends C₂O₄ groups"}, {"frequency_cm-1": 723, "symmetry": "Bu (⊥ b)", "relative_intensity": 10, "raman_active": false, "kinetic_energy": "O 56%, C 24%, H 19%", "motion": "bends C₂O₄ groups"}, {"frequency_cm-1": 738, "symmetry": "Bg", "relative_intensity": null, "raman_active": true, "kinetic_energy": "O 59%, C 23%, H 18%", "motion": "bends C₂O₄ groups"}, {"frequency_cm-1": 837, "symmetry": "Ag", "relative_intensity": null, "raman_active": true, "kinetic_energy": "H 57%, O 29%", "motion": "bends H₂PO₃ groups"}, {"frequency_cm-1": 838, "symmetry": "Au (∥ b)", "relative_intensity": 0, "raman_active": false, "kinetic_energy": "H 51%, O 34%"}, {"frequency_cm-1": 855, "symmetry": "Bg", "relative_intensity": null, "raman_active": true, "kinetic_energy": "C 72%, O 17%", "motion": "bends C₂O₄ groups"}, {"frequency_cm-1": 860, "symmetry": "Bu (⊥ b)", "relative_intensity": 0, "raman_active": false, "kinetic_energy": "C 78%, O 18%", "motion": "bends C₂O₄ groups"}, {"frequency_cm-1": 878, "symmetry": "Bg", "relative_intensity": null, "raman_active": true, "kinetic_energy": "O 66%, P 28%", "motion": "stretches P–O"}, {"frequency_cm-1": 883, "symmetry": "Bu (⊥ b)", "relative_intensity": 0, "raman_active": false, "kinetic_energy": "O 65%, P 23%", "motion": "stretches P–O"}, {"frequency_cm-1": 884, "symmetry": "Ag", "relative_intensity": null, "raman_active": true, "kinetic_energy": "O 69%, P 29%", "motion": "stretches P–O"}, {"frequency_cm-1": 887, "symmetry": "Au (∥ b)", "relative_intensity": 11, "raman_active": false, "kinetic_energy": "O 71%, P 28%", "motion": "stretches P–O"}, {"frequency_cm-1": 906, "symmetry": "Bg", "relative_intensity": null, "raman_active": true, "kinetic_energy": "H 68%, O 17%", "motion": "bends H₂PO₃ groups"}, {"frequency_cm-1": 916, "symmetry": "Bu (⊥ b)", "relative_intensity": 7, "raman_active": false, "kinetic_energy": "H 73%, O 20%", "motion": "bends H₂PO₃ groups"}, {"frequency_cm-1": 934, "symmetry": "Ag", "relative_intensity": null, "raman_active": true, "kinetic_energy": "O 48%, H 38%"}, {"frequency_cm-1": 945, "symmetry": "Au (∥ b)", "relative_intensity": 0, "raman_active": false, "kinetic_energy": "H 45%, O 42%"}, {"frequency_cm-1": 1040, "symmetry": "Bg", "relative_intensity": null, "raman_active": true, "kinetic_energy": "H 92%", "motion": "bends H₂PO₃ groups"}, {"frequency_cm-1": 1041, "symmetry": "Bu (⊥ b)", "relative_intensity": 2, "raman_active": false, "kinetic_energy": "H 92%", "motion": "bends H₂PO₃ groups"}, {"frequency_cm-1": 1043, "symmetry": "Ag", "relative_intensity": null, "raman_active": true, "kinetic_energy": "H 92%", "motion": "bends H₂PO₃ groups"}, {"frequency_cm-1": 1043, "symmetry": "Au (∥ b)", "relative_intensity": 0, "raman_active": false, "kinetic_energy": "H 85%", "motion": "bends H₂PO₃ groups"}, {"frequency_cm-1": 1064, "symmetry": "Bg", "relative_intensity": null, "raman_active": true, "kinetic_energy": "O 59%, H 27%", "motion": "stretches P–O symmetrically"}, {"frequency_cm-1": 1067, "symmetry": "Ag", "relative_intensity": null, "raman_active": true, "kinetic_energy": "H 75%, O 22%", "motion": "bends H₂PO₃ groups"}, {"frequency_cm-1": 1068, "symmetry": "Bg", "relative_intensity": null, "raman_active": true, "kinetic_energy": "H 69%, O 18%", "motion": "bends H₂PO₃ groups"}, {"frequency_cm-1": 1070, "symmetry": "Bu (⊥ b)", "relative_intensity": 6, "raman_active": false, "kinetic_energy": "H 58%, O 36%", "motion": "bends H₂PO₃ groups"}, {"frequency_cm-1": 1070, "symmetry": "Au (∥ b)", "relative_intensity": 1, "raman_active": false, "kinetic_energy": "O 53%, H 33%", "motion": "stretches P–O symmetrically"}, {"frequency_cm-1": 1076, "symmetry": "Ag", "relative_intensity": null, "raman_active": true, "kinetic_energy": "O 55%, P 26%, H 19%", "motion": "stretches P–O symmetrically"}, {"frequency_cm-1": 1077, "symmetry": "Bu (⊥ b)", "relative_intensity": 12, "raman_active": false, "kinetic_energy": "O 39%, H 38%, P 22%", "motion": "stretches P–O symmetrically"}, {"frequency_cm-1": 1077, "symmetry": "Au (∥ b)", "relative_intensity": 4, "raman_active": false, "kinetic_energy": "H 67%, O 18%", "motion": "bends H₂PO₃ groups"}, {"frequency_cm-1": 1162, "symmetry": "Bu (⊥ b)", "relative_intensity": 36, "raman_active": false, "kinetic_energy": "O 51%, P 36%", "motion": "stretches P–O antisymmetrically"}, {"frequency_cm-1": 1169, "symmetry": "Ag", "relative_intensity": null, "raman_active": true, "kinetic_energy": "O 55%, P 40%", "motion": "stretches P–O antisymmetrically"}, {"frequency_cm-1": 1176, "symmetry": "Bg", "relative_intensity": null, "raman_active": true, "kinetic_energy": "O 54%, P 38%", "motion": "stretches P–O antisymmetrically"}, {"frequency_cm-1": 1195, "symmetry": "Au (∥ b)", "relative_intensity": 0, "raman_active": false, "kinetic_energy": "O 41%, H 34%, P 25%", "motion": "stretches P–O antisymmetrically"}, {"frequency_cm-1": 1256, "symmetry": "Bu (⊥ b)", "relative_intensity": 13, "raman_active": false, "kinetic_energy": "H 80%", "motion": "bends H₂PO₃ groups"}, {"frequency_cm-1": 1267, "symmetry": "Bg", "relative_intensity": null, "raman_active": true, "kinetic_energy": "H 82%", "motion": "bends H₂PO₃ groups"}, {"frequency_cm-1": 1268, "symmetry": "Ag", "relative_intensity": null, "raman_active": true, "kinetic_energy": "H 89%", "motion": "bends H₂PO₃ groups"}, {"frequency_cm-1": 1276, "symmetry": "Au (∥ b)", "relative_intensity": 6, "raman_active": false, "kinetic_energy": "H 61%, P 21%, O 18%", "motion": "bends H₂PO₃ groups"}, {"frequency_cm-1": 1320, "symmetry": "Bu (⊥ b)", "relative_intensity": 14, "raman_active": false, "kinetic_energy": "O 53%, C 45%", "motion": "stretches C–O symmetrically"}, {"frequency_cm-1": 1333, "symmetry": "Bg", "relative_intensity": null, "raman_active": true, "kinetic_energy": "O 51%, C 46%", "motion": "stretches C–O symmetrically"}, {"frequency_cm-1": 1457, "symmetry": "Au (∥ b)", "relative_intensity": 0, "raman_active": false, "kinetic_energy": "C 67%, O 33%", "motion": "stretches C–O symmetrically"}, {"frequency_cm-1": 1457, "symmetry": "Ag", "relative_intensity": null, "raman_active": true, "kinetic_energy": "C 67%, O 33%", "motion": "stretches C–O"}, {"frequency_cm-1": 1609, "symmetry": "Ag", "relative_intensity": null, "raman_active": true, "kinetic_energy": "C 72%, O 27%", "motion": "stretches C–O antisymmetrically"}, {"frequency_cm-1": 1611, "symmetry": "Au (∥ b)", "relative_intensity": 2, "raman_active": false, "kinetic_energy": "C 72%, O 27%", "motion": "stretches C–O antisymmetrically"}, {"frequency_cm-1": 1612, "symmetry": "Bu (⊥ b)", "relative_intensity": 54, "raman_active": false, "kinetic_energy": "C 68%, O 31%", "motion": "stretches C–O antisymmetrically"}, {"frequency_cm-1": 1619, "symmetry": "Bg", "relative_intensity": null, "raman_active": true, "kinetic_energy": "C 68%, O 32%", "motion": "stretches C–O antisymmetrically"}, {"frequency_cm-1": 2499, "symmetry": "Bu (⊥ b)", "relative_intensity": 4, "raman_active": false, "kinetic_energy": "H 97%", "motion": "stretches P–H"}, {"frequency_cm-1": 2502, "symmetry": "Bg", "relative_intensity": null, "raman_active": true, "kinetic_energy": "H 97%", "motion": "stretches P–H"}, {"frequency_cm-1": 2504, "symmetry": "Au (∥ b)", "relative_intensity": 2, "raman_active": false, "kinetic_energy": "H 97%", "motion": "stretches P–H"}, {"frequency_cm-1": 2506, "symmetry": "Ag", "relative_intensity": null, "raman_active": true, "kinetic_energy": "H 97%", "motion": "stretches P–H"}, {"frequency_cm-1": 2888, "symmetry": "Bg", "relative_intensity": null, "raman_active": true, "kinetic_energy": "H 93%", "motion": "stretches O–H"}, {"frequency_cm-1": 2891, "symmetry": "Bu (⊥ b)", "relative_intensity": 100, "raman_active": false, "kinetic_energy": "H 93%", "motion": "stretches O–H"}, {"frequency_cm-1": 2910, "symmetry": "Ag", "relative_intensity": null, "raman_active": true, "kinetic_energy": "H 93%", "motion": "stretches O–H"}, {"frequency_cm-1": 2942, "symmetry": "Au (∥ b)", "relative_intensity": 28, "raman_active": false, "kinetic_energy": "H 93%", "motion": "stretches O–H"}]}, "ground_state": {"method": "r²SCAN+rVV10", "program": "dft", "energy_above_hull_meV_per_atom": 148, "magnetic_order": "none"}, "notes_on_the_results": {"notes": ["The Born charges, as means over directions and each element's atoms, are 2.77 for Ba, 0.28 for H, 1.59 for C, 2.84 for P and −1.55 for O. A line's dipole needn't follow from the mean Born charges, since their principal values run from −0.31 to 1.69 for H, from 0.39 to 3.01 for C, from 2.04 to 3.53 for P and from −2.60 to −0.64 for O."]}, "run_times": {"this_property": ["r²SCAN+rVV10 finite-difference Γ-point phonons with their ground state (40 atoms, 24 k-points): 4.5 min on 16 vCPUs (AMD EPYC).", "r²SCAN DFPT permittivity and Born charges with their ground state (40 atoms, 24 k-points, further k-points of its own for the field's response): 15 s on 16 vCPUs (AMD EPYC).", "Together these used 76 vCPU-minutes."]}}